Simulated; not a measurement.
{"title": "Sc (adatom) + Ga (top layer) → Sc (top layer) + Ga (adatom), on GaN(10-10), with its path", "sort": "an adatom's exchange into the top layer", "process": "epitaxy on GaN from the vapour, or its doping, pretreatment or contamination", "equation": "Sc (adatom) + Ga (top layer) → Sc (top layer) + Ga (adatom)", "surface": "GaN(10-10): the unreconstructed m-plane. It is clean. Before the step it holds one adatom, in the lowest place that was found outside the top layer. The displaced atom ends wherever the lowest path that was found leaves it, which needn't be its own lowest place.", "series": [{"series": "an adatom's exchange into the top layer, as the dopant changes (its sublattice: cation sites; crystal: GaN; face: (10-10); cover: none)", "what_changes": "the dopant", "here": "Sc"}, {"series": "an adatom's exchange into the top layer, as the crystal changes (dopant: Sc; its sublattice: cation sites; face: (10-10); cover: none)", "what_changes": "the crystal", "here": "GaN"}, {"series": "an adatom's exchange into the top layer, as the face changes (dopant: Sc; its sublattice: cation sites; crystal: GaN; cover: none)", "what_changes": "the face", "here": "(10-10)"}], "method": {"slab": "The slab has 6 atomic layers, and was built at the bulk's r²SCAN+rVV10 lattice constants. Its lowest two layers are held, as is the underside's ending of H. The top's reconstruction and cover were chosen, and weren't tested against others. For this record DFT relaxed all but the 48 held atoms of the slab's 113 (Ga₄₈ScN₄₈H₁₆), in a periodic cell of 12.71 by 10.35 Å at 90° (1.32 nm²) that is 22.5 Å high.", "dft": "Plane-wave PAW DFT in our DFT code, with a cutoff of 510 eV (around which the plane waves fade out), a 2×2 mesh of k-points shifted from Γ by 0.5 and 0.5 of a step, Gaussian smearing of 0.02 eV and a dipole correction. Structures were converged on r²SCAN+rVV10's own forces, to 0.03 eV/Å unless a doubt says otherwise, by our optimiser, in which a learned potential only chooses the next point. Each energy is then a single point with a search for lower electronic states, magnetic ones included. The values in HSE06-D3(BJ), rev-vdW-DF2 and RPBE are such single points on r²SCAN+rVV10's structures, and not those methods' own minima or saddles. RPBE has no dispersion term, so can put a state that dispersion binds, as it does a large adsorbed molecule, far too high.", "search": "Paths were searched with the potential PET-MAD (PET-MAD-S 1.6, learned from r²SCAN without spin), with D3(BJ) added. It relaxed 32 chains of images to 8 given ends, and found 32 paths, repeats included. 2 of the lowest paths were then tried in DFT. The record gives one that runs downhill from the gas if there is one, and otherwise the lowest, preferring those without side reactions. Each saddle has a negative curvature in DFT, and was followed down on both sides. A lower path, or another reaction altogether, may exist.", "zero_point_terms": "They are harmonic, from the vibrations of 6 atoms at and around the reacting bonds, with all the others held. Each is for r²SCAN+rVV10's own states, and needn't suit a method whose value is between others.", "warnings": "The optimiser's points go through the program's interface for dynamics, which can warn of a trajectory's energy whenever the search jumps to an unrelated structure. A real change of electronic state at a given structure shows against its single point, and is then listed as a doubt."}, "known_errors": ["This sort of step hasn't been checked against measurements. Where 17 of our saddles' energies from the gas were set against experiments, mostly for small molecules on silicon and metals, r²SCAN+rVV10 was off by 0.38 eV on average (70% of their mean size), and too low in 16. On the same structures the error was 0.30 eV (55%) in rev-vdW-DF2, 0.28 eV (51%) in RPBE.", "In 94 random steps of this kind, a second search with two to four times the tries found a path more than 0.1 eV lower, or one with no barrier, in 6, where barriers averaged 1.0 eV. Six slower ones hadn't ended, and neither search can find a mechanism that wasn't among its routes.", "On our structures, mostly of non-metals, VASP's single points repeated 133 of r²SCAN+rVV10's barriers to 0.008 eV on average (1% of their mean size), and 159 reaction energies to 0.012 eV (1%). A finer k-mesh moved such values by under 0.01 eV on average (under 1%), and by 0.17 eV at most.", "Energies are electronic ones, extrapolated to no smearing, with no zero-point, thermal or entropy terms and no spin–orbit coupling. They hold for this slab and coverage, and the slab's size wasn't varied for this case."], "reacting_bonds": {"site_and_mechanism": "the Sc adatom takes a top Ga atom's place, and pushes it out onto the surface"}, "outcome": "Three saddles were found on the path.", "values": [{"quantity": "barrier", "definition": "The energy of saddle 2 less that of the surface before the step. It's the path's largest rise from a minimum to a later saddle.", "eV": {"r²SCAN+rVV10": 0.4, "HSE06-D3(BJ)": 0.38, "rev-vdW-DF2": 0.39, "RPBE": 0.39}, "agreement": "The slab's 3 methods with dispersion span 0.02 eV, or 5% of r²SCAN+rVV10's value.", "zero_point_term_to_add_eV": {"r²SCAN+rVV10": -0.01}}, {"quantity": "reverse barrier", "definition": "The energy of saddle 2 less that of the path's end. It's the largest such rise on the way back from the path's end.", "eV": {"r²SCAN+rVV10": 1.97, "HSE06-D3(BJ)": 2.09, "rev-vdW-DF2": 1.95, "RPBE": 2.0}, "agreement": "The slab's 3 methods with dispersion span 0.14 eV, or 7% of r²SCAN+rVV10's value.", "zero_point_term_to_add_eV": {"r²SCAN+rVV10": -0.02}}, {"quantity": "reaction energy", "definition": "The energy of the path's end less that of the surface before the step. It's negative where the step releases energy. The product is the minimum in which this path ends, and may not be the lowest.", "eV": {"r²SCAN+rVV10": -1.56, "HSE06-D3(BJ)": -1.71, "rev-vdW-DF2": -1.56, "RPBE": -1.61}, "agreement": "The slab's 3 methods with dispersion agree on the sign, and span 0.15 eV, or 10% of r²SCAN+rVV10's value. RPBE, without dispersion, has the same sign as r²SCAN+rVV10.", "zero_point_term_to_add_eV": {"r²SCAN+rVV10": 0.01}}, {"quantity": "reaction energy to the lowest product found", "definition": "The same equation's energy, to the lowest product of a separate search over sites and conformers, which a learned potential proposed and DFT relaxed. No path to that product was calculated. This case's series take this value. In it Ga2 is bonded to N6, Ga10, Ga26 and Ga27; Sc113 is bonded to N22, N23 and N6.", "eV": {"r²SCAN+rVV10": -1.64, "HSE06-D3(BJ)": -1.75, "rev-vdW-DF2": -1.63, "RPBE": -1.68}, "agreement": "The slab's 3 methods with dispersion agree on the sign, and span 0.12 eV, or 7% of r²SCAN+rVV10's value. RPBE, without dispersion, has the same sign as r²SCAN+rVV10."}], "rate_constants": {"about": "log₁₀ of rates in s⁻¹ over one saddle at one site, by harmonic transition-state theory. Each takes its method's energies, and r²SCAN+rVV10's quantum vibrations of the atoms that the zero-point terms cover, with those under 50 cm⁻¹ raised to that. The spread is that of the methods with dispersion. It isn't the whole error, since tunnelling, other paths, anharmonic motion and the other atoms' entropy are left out. None is given where a barrier is too low for the theory, or from a molecule that the method binds by under 3kT. They haven't been checked against measurements, and aren't rates of growth or etching.", "tables": [{"of": "From the surface before the step over saddle 2.", "rates": [{"celsius": 700, "log10_per_second": {"r²SCAN+rVV10": 10.6, "HSE06-D3(BJ)": 10.7, "rev-vdW-DF2": 10.7, "RPBE": 10.7}, "spread_in_decades": 0.1}, {"celsius": 900, "log10_per_second": {"r²SCAN+rVV10": 11.0, "HSE06-D3(BJ)": 11.1, "rev-vdW-DF2": 11.1, "RPBE": 11.1}, "spread_in_decades": 0.1}, {"celsius": 1100, "log10_per_second": {"r²SCAN+rVV10": 11.2, "HSE06-D3(BJ)": 11.3, "rev-vdW-DF2": 11.3, "RPBE": 11.3}, "spread_in_decades": 0.1}]}, {"of": "Backwards from the path's end over saddle 2.", "rates": [{"celsius": 700, "log10_per_second": {"r²SCAN+rVV10": 2.2, "HSE06-D3(BJ)": 1.6, "rev-vdW-DF2": 2.3, "RPBE": 2.1}, "spread_in_decades": 0.7}, {"celsius": 900, "log10_per_second": {"r²SCAN+rVV10": 4.0, "HSE06-D3(BJ)": 3.4, "rev-vdW-DF2": 4.0, "RPBE": 3.8}, "spread_in_decades": 0.6}, {"celsius": 1100, "log10_per_second": {"r²SCAN+rVV10": 5.2, "HSE06-D3(BJ)": 4.7, "rev-vdW-DF2": 5.3, "RPBE": 5.1}, "spread_in_decades": 0.6}]}]}, "notes": ["HSE06-D3(BJ)'s values are less sure, since the program warned of saddle 3 and the path's end (dispersion reference change)."], "states": {"about": "All of these are r²SCAN+rVV10's, unless a key names another method. An atom's number is its place in the cell, and a bonded neighbour is any atom within about 1.3 times the sum of the covalent radii, which at a saddle can be a mere contact. Energies count from the surface before the step, with any arriving gas far away. An imaginary wavenumber is from DFT's curvature along a direction that the optimiser's model gave, so its size is a lower limit. Atoms' moments are Hirshfeld's. A slab's gap and edges are those of the whole thin slab at its k-points, surface states and underside included, so they aren't the material's own. Those points omit Γ, so they can overstate even the slab's gap, and serve only to compare states. The dipole is the whole cell's, and is positive where its positive end is on top.", "in_order": [{"state": "the surface before the step", "is": "a minimum", "energy_eV": 0.0, "bonded_neighbours_Å": {"Ga2": "N22 2.00, N23 2.02, N6 2.17", "Sc113": "N6 1.91, N7 2.17"}, "bader_charges_e": {"Ga2": 0.75, "Sc113": 1.46}, "moments_muB": {"cell": 1.0, "Ga10": 0.32, "Sc113": 0.27}, "gap_eV": {"r²SCAN+rVV10": 0.91, "HSE06-D3(BJ)": 1.24}, "band_edges_from_the_vacuum_eV": {"r²SCAN+rVV10": {"highest_filled": -3.85, "lowest_empty": -2.94}, "HSE06-D3(BJ)": {"highest_filled": -3.9, "lowest_empty": -2.66}}, "dipole_e_Å": 0.55}, {"state": "the path's start", "is": "a minimum", "energy_eV": 0.0}, {"state": "saddle 1", "is": "a saddle", "energy_eV": 0.37, "imaginary_wavenumber_per_cm": 49, "bonded_neighbours_Å": {"Ga2": "N22 2.05, N14 2.12, N23 2.21, Sc113 2.69", "Sc113": "N6 1.84, N7 2.23, Ga2 2.69"}, "bader_charges_e": {"Ga2": 0.63, "Sc113": 1.69}, "moments_muB": {"cell": 1.0, "Ga10": 0.54}, "gap_eV": {"r²SCAN+rVV10": 1.07, "HSE06-D3(BJ)": 1.5}, "dipole_e_Å": 0.6, "other_bonds_since_the_reactants": "Ga2–N14 formed, and Ga2–N6 parted"}, {"state": "intermediate 1", "is": "a minimum", "energy_eV": 0.34, "other_bonds_since_the_reactants": "Ga2–N14 and N23–Sc113 formed, and Ga2–N6 and Ga2–N23 parted"}, {"state": "saddle 2", "is": "a saddle", "energy_eV": 0.4, "imaginary_wavenumber_per_cm": 55, "bonded_neighbours_Å": {"Ga2": "N14 1.90, Ga18 2.68, Ga19 2.89, Sc113 2.76", "Sc113": "N6 1.84, N23 2.19, N7 2.44, Ga2 2.76"}, "bader_charges_e": {"Ga2": 0.54, "Sc113": 1.77}, "moments_muB": {"cell": 1.0, "Ga10": 0.58}, "gap_eV": {"r²SCAN+rVV10": 1.19, "HSE06-D3(BJ)": 1.66}, "dipole_e_Å": 0.5, "other_bonds_since_the_reactants": "Ga2–N14 and N23–Sc113 formed, and Ga2–N6, Ga2–N22 and Ga2–N23 parted"}, {"state": "intermediate 2", "is": "a minimum", "energy_eV": -1.42, "bonded_neighbours_Å": {"Ga2": "N14 1.98, Ga10 2.75", "Sc113": "N6 1.92, N22 2.08, N23 2.08"}, "bader_charges_e": {"Ga2": 0.37, "Sc113": 1.84}, "moments_muB": {"cell": 1.0, "Ga10": 0.36, "Ga2": 0.24, "N14": 0.13}, "gap_eV": {"r²SCAN+rVV10": 1.19, "HSE06-D3(BJ)": 1.54}, "dipole_e_Å": 0.3, "other_bonds_since_the_reactants": "Ga2–Ga10, Ga2–N14, N22–Sc113 and N23–Sc113 formed, and Ga2–N6, Ga2–N22, Ga2–N23 and N7–Sc113 parted"}, {"state": "saddle 3", "is": "a saddle", "energy_eV": -1.16, "imaginary_wavenumber_per_cm": 90, "bonded_neighbours_Å": {"Ga2": "N15 2.26, N14 2.43", "Sc113": "N6 1.94, N23 2.08, N22 2.11"}, "bader_charges_e": {"Ga2": 0.24, "Sc113": 1.83}, "moments_muB": {"cell": 1.0, "Ga2": 0.31, "Sc113": 0.15, "Ga10": 0.12}, "gap_eV": {"r²SCAN+rVV10": 0.76, "HSE06-D3(BJ)": 1.08}, "dipole_e_Å": 0.2, "other_bonds_since_the_reactants": "Ga2–N14, Ga2–N15, N22–Sc113 and N23–Sc113 formed, and Ga2–N6, Ga2–N22, Ga2–N23 and N7–Sc113 parted"}, {"state": "the path's end", "is": "a minimum", "energy_eV": -1.56, "bonded_neighbours_Å": {"Ga2": "N15 2.02, Ga3 2.84, Ga19 3.10", "Sc113": "N6 1.93, N23 2.06, N22 2.09"}, "bader_charges_e": {"Ga2": 0.4, "Sc113": 1.86}, "moments_muB": {"cell": 1.0, "Ga2": 0.42, "Ga3": 0.25}, "gap_eV": {"r²SCAN+rVV10": 1.13, "HSE06-D3(BJ)": 1.51}, "dipole_e_Å": 0.4, "other_bonds_since_the_reactants": "Ga2–N15, N22–Sc113 and N23–Sc113 formed, and Ga2–N6, Ga2–N22, Ga2–N23 and N7–Sc113 parted"}]}, "structures": {"about": "Positions in Å of the reacting groups and the atoms that hold them, with the vacuum along +z. The slab is periodic in its plane, so two bonded atoms may be printed a cell apart. The minima and saddles are r²SCAN+rVV10's.", "the path's start": "Ga2 4.82 2.47 14.16; Ga3 7.87 2.65 13.63; N6 4.84 4.61 13.86; N7 7.79 4.51 14.03; N14 4.78 -0.71 13.86; N15 7.94 -0.64 13.88; Ga18 3.20 -0.05 13.11; Ga19 6.33 -0.06 13.06; N22 3.24 1.92 13.06; N23 6.32 1.89 12.93; Sc113 6.06 4.58 15.33", "saddle 1": "Ga2 4.66 1.59 14.39; Ga3 7.99 2.63 13.50; N6 4.82 4.71 13.96; N7 7.80 4.44 13.99; N14 4.75 -0.46 13.84; N15 7.95 -0.62 13.89; Ga18 3.08 -0.10 12.95; Ga19 6.40 -0.04 12.98; N22 3.17 1.84 13.01; N23 6.36 1.92 13.01; Sc113 5.97 3.84 15.10", "saddle 2": "Ga2 4.46 0.89 14.99; Ga3 8.08 2.63 13.48; N6 4.79 4.71 13.87; N7 7.80 4.40 13.94; N14 4.72 -0.61 13.85; N15 7.93 -0.60 13.89; Ga18 3.08 -0.07 12.91; Ga19 6.36 0.00 13.00; N22 3.21 1.84 13.06; N23 6.39 1.95 13.05; Sc113 5.73 3.32 14.63", "saddle 3": "Ga2 6.46 -0.36 15.65; Ga3 7.94 2.71 13.68; N6 4.78 4.39 13.88; N7 7.93 4.52 13.89; N14 4.83 -0.57 13.87; N15 7.87 -0.66 13.90; Ga18 3.15 -0.02 13.06; Ga19 6.37 -0.01 12.87; N22 3.16 1.90 13.01; N23 6.40 1.91 12.92; Sc113 4.83 2.47 14.17", "the path's end": "Ga2 7.84 0.37 15.66; Ga3 7.94 2.63 13.95; N6 4.77 4.41 13.88; N7 7.93 4.49 13.89; N14 4.79 -0.59 13.91; N15 7.94 -0.66 13.92; Ga18 3.15 -0.03 13.06; Ga19 6.34 0.00 12.97; N22 3.15 1.91 13.00; N23 6.39 1.92 12.95; Sc113 4.81 2.49 14.13"}, "run_times": ["relaxations with the learned potential PET-MAD and D3(BJ), 5 runs (113 atoms): 67 to 180 s each on 8 vCPUs (AMD EPYC).", "r²SCAN+rVV10 relaxation in our DFT code, with the learned potential PET-MAD choosing the steps, 6 runs (113 atoms): 427 to 1,028 s each on 16 vCPUs (AMD EPYC, Intel Xeon).", "r²SCAN+rVV10 single point in our DFT code, with a search for lower electronic states, 13 runs (113 atoms): 163 to 582 s each on 16 vCPUs (AMD EPYC, Intel Xeon).", "search for the step's paths with the learned potential PET-MAD and D3(BJ) (113 atoms): 4,065 s on 16 vCPUs (AMD EPYC).", "r²SCAN+rVV10 search for saddles and their ends in our DFT code, with the learned potential PET-MAD choosing the steps (113 atoms): 16,946 s on 16 vCPUs (Intel Xeon 6975P-C).", "rev-vdW-DF2 single point in our DFT code, with a search for lower electronic states, 2 runs (113 atoms): 140 to 150 s each on 16 vCPUs (AMD EPYC).", "RPBE single point in our DFT code, with a search for lower electronic states, 2 runs (113 atoms): 88 to 127 s each on 16 vCPUs (AMD EPYC, Intel Xeon).", "HSE06-D3(BJ) single point in our DFT code, with a search for lower electronic states, 2 runs (113 atoms): 609 to 957 s each on 32 vCPUs (AMD EPYC 9755, Intel Xeon).", "rev-vdW-DF2 single points on 5 structures in our DFT code, with a search for lower electronic states (113 atoms): 1,049 s on 16 vCPUs (Intel Xeon).", "RPBE single points on 5 structures in our DFT code, with a search for lower electronic states (113 atoms): 782 s on 16 vCPUs (Intel Xeon).", "HSE06-D3(BJ) single points on 5 structures in our DFT code, with a search for lower electronic states (113 atoms): 2,919 s on 32 vCPUs (AMD EPYC).", "r²SCAN+rVV10 force constants by finite differences in our DFT code, 6 runs (113 atoms): 923 to 2,591 s each on 16 vCPUs (AMD EPYC, AMD EPYC 9755, Intel Xeon)."]}